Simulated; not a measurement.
{"formula": "KHg(BC3N3)(CN)", "space_group": "P2_1/c", "property": "orbital make-up of the electronic states", "method": {"name": "r²SCAN, with Löwdin's projections of the states", "program": "our DFT code", "known_error": "In our tests on 61 crystals, our DFT code and VASP agreed within 0.05 eV on a centre and 1 point on a share nine times in ten, but another choice of orbitals often changes a share by 10 to 60% of itself, and typically moves a centre by 0.1 eV, or by 0.3 for an early metal's d and 0.7 for a metal's p."}, "notes": ["Our DFT code projects the states on free atoms' orbitals, made orthogonal by Löwdin's method, and our own script averages over energy, so counts and shares are approximate.", "A shell's centre is the mean energy of the middle 80% of its filled states, over all its element's atoms, and its marks are the means around their 10% and 90% points. Its count includes its share of the bonds, so a formally empty shell has one too.", "What a shell has below the lowest energy that is counted, as in the 2s bands of N, O and F, is left out, so its count can be short.", "Energies are from the valence-band top, and states are counted down to −12 eV, or −17 for K 3p and Hg 5d. A shell may have gaps between its marks, so its centre is a mean and needn't be a level. Weight in a distant band can pull a mark far out, and the centre too.", "The shares of the highest filled and the lowest empty state are means over any states that are degenerate with them. Those within 0.3 eV can differ, since a flatter band nearby can outweigh that state.", "The rest of the states lies in shells that aren't named, such as most elements' outer s, or in no orbital, as between the atoms. At the lowest empty state it is so large that the named shells are a poor description. Most metals' empty p shells aren't projected on, so their neighbours' counts and shares take in part of that weight.", "These states are calculated without spin–orbit coupling, which would split Hg 5d.", "The remaining notes are on the crystal's structure and ground state.", "The gap in r²SCAN is typically 20 to 30% too narrow, by our tests."], "structure": {"cell": {"a": 8.838, "b": 12.255, "c": 8.72, "beta": 116.31}, "sites": [["K", "4e", 0.0864, 0.1403, 0.1028], ["Hg", "4e", 0.4596, 0.6852, 0.5549], ["B", "4e", 0.3684, 0.0741, 0.7467], ["C", "4e", 0.2347, 0.0354, 0.807], ["C", "4e", 0.2862, 0.1406, 0.5771], ["C", "4e", 0.2901, 0.7248, 0.8406], ["C", "4e", 0.4743, 0.5254, 0.2368], ["N", "4e", 0.1408, 0.0059, 0.8577], ["N", "4e", 0.2018, 0.6838, 0.712], ["N", "4e", 0.2264, 0.1944, 0.4555], ["N", "4e", 0.4462, 0.1008, 0.2619]], "relaxed_in": "r²SCAN", "starting_structure": "a calculated one from the Materials Cloud three-dimensional crystals database, as copied in the data set Massive Atomic Diversity"}, "values": {"filled_shells": {"K 3p": {"electrons_per_atom": 6.0, "centre_eV": -11.43, "lower_mark_eV": -11.5, "upper_mark_eV": -11.4}, "Hg 5d": {"electrons_per_atom": 9.8, "centre_eV": -5.21, "lower_mark_eV": -6.8, "upper_mark_eV": -4.1}, "B 2p": {"electrons_per_atom": 2.6, "centre_eV": -4.67, "lower_mark_eV": -7.1, "upper_mark_eV": -0.2}, "C 2p": {"electrons_per_atom": 2.5, "centre_eV": -3.6, "lower_mark_eV": -8.7, "upper_mark_eV": -2.0}, "N 2p": {"electrons_per_atom": 3.6, "centre_eV": -2.76, "lower_mark_eV": -4.1, "upper_mark_eV": -1.7}}, "shares_within_0.3_eV_of_the_valence_band_top_percent": {"N 2p": 34, "B 2p": 30, "C 2p": 7, "Hg 5d": 1, "the rest": 28}, "shares_within_0.3_eV_of_the_conduction_band_bottom_percent": {"C 2p": 30, "N 2p": 27, "B 2p": 5, "Hg 5d": 1, "the rest": 37}, "shares_of_the_highest_filled_state_percent": {"N 2p": 33, "B 2p": 30, "C 2p": 6, "Hg 5d": 1, "the rest": 30}, "shares_of_the_lowest_empty_state_percent": {"C 2p": 29, "N 2p": 24, "B 2p": 5, "Hg 5d": 1, "the rest": 41}}, "ground_state": {"method": "r²SCAN", "program": "our DFT code", "energy_above_hull_meV_per_atom": 433, "magnetic_order": "none"}, "notes_on_the_results": {"notes": ["The highest energy at which K 3p holds most of the states is −11.36 eV, and the next band begins 0.50 eV above that."]}, "run_times": {"this_property": ["Our DFT code, r²SCAN single point with density of states (44 atoms, 48 k-points, 245-point k-mesh for the density of states): 2.6 min on 16 vCPUs (Intel Xeon)."]}}